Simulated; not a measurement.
{"formula": "Zr2CuAs3", "space_group": "P-4m2", "property": "band gap", "method": {"name": "HSE06, without phonons or spin–orbit coupling", "program": "dft", "known_error": "In our tests HSE06 closed several narrow gaps, of up to 0.3 eV, and an optical one of 0.75 eV. A zero can also be false where the real crystal has a lower symmetry."}, "structure": {"cell": {"a": 3.704, "c": 8.074}, "sites": [["Zr", "2g", 0, 0.5, 0.274], ["Cu", "1a", 0, 0, 0], ["As", "1b", 0.5, 0.5, 0], ["As", "2g", 0, 0.5, 0.6308]], "relaxed_in": "r²SCAN", "starting_structure": "a calculated one from the Alexandria database"}, "values": {"band_gap_eV": 0.0}, "ground_state": {"method": "r²SCAN", "program": "dft", "energy_above_hull_meV_per_atom": 111, "band_gap_eV": 0.0, "magnetic_order": "none"}, "run_times": {"this_property": ["HSE06 single point with band energies (6 atoms, 128 k-points, bands at 4 k-points): 16 s on 16 vCPUs (AMD EPYC)."]}}